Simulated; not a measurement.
{"formula": "Ta2NbMoS8", "space_group": "Pmm2", "property": "relaxed structure and formation energy", "method": {"name": "r²SCAN+rVV10", "program": "dft", "known_error": "On layered crystals in our tests, it missed measured formation enthalpies by 0.08 eV per atom and volumes by 1.9% on average. Its competing phases and elements may have used any of our builds. Put on one zero, their energies agreed within 0.13 meV per atom in nine of ten, but about one magnetic run in fifty ended in another state."}, "notes": ["A learned potential took the relaxation's first steps, and DFT finished it. No distortion of lower symmetry was looked for, except any that an order of spins or orbitals brings, so the crystal may be unstable against one.", "The values with spin–orbit coupling rest on a further run, with no atom moved and the spins started along c. All the others leave it out.", "The hull is built from a list of measured and predicted phases of these elements, in the same method. Most of those were relaxed by a learned potential and then loosely by DFT, which in a few left the potential's cell as it was.", "In our tests the cohesive energies of 22 transition metals missed by 0.4 eV per atom on average, and a compound carries its elements' errors in proportion.", "The states at the Fermi level are averaged over about 0.1 eV.", "A label such as Ta1 counts that element's sites, in the structure's order.", "The formation energy is relative to bcc Ta, bcc Nb, bcc Mo and orthorhombic S₈.", "Our list of phases has no other structure of this formula, so none was compared.", "r²SCAN+rVV10 can give a metal moments that are too large, or that the real one lacks, and can choose the wrong order."], "values": {"formation_energy_eV_per_atom": -1.151, "energy_above_hull_meV_per_atom": 9, "cohesive_energy_eV_per_atom": 5.66, "band_gap_eV": 0.0, "states_at_fermi_level_per_eV_per_atom": 0.22, "unenhanced_sommerfeld_coefficient_mJ_per_K2_per_mol_of_atoms": 0.52, "density_g_per_cm3": 5.77, "volume_Å3_per_atom": 19.35, "magnetic_order": "antiferromagnetic", "kind_of_order_is_decided_in_this_method": true, "net_moment_μB_per_formula_unit": 0.0, "formation_energy_with_spin_orbit_eV_per_atom": -1.148, "band_gap_with_spin_orbit_eV": 0.0, "states_at_fermi_level_with_spin_orbit_per_eV_per_atom": 0.23, "dimensions_of_bonding": 2, "is_polar": true, "nearest_neighbours_Å": {"Mo–S": 2.43, "Ta–S": 2.45, "Nb–S": 2.47}, "neighbours": {"Ta1": "6 S (2 at 2.45 and 4 at 2.46 Å), 4 Nb (2 at 3.28 and 2 at 3.32 Å) and 2 Ta at 3.30 Å [TaS₆ trigonal prism]", "Ta2": "6 S (4 at 2.45 and 2 at 2.47 Å), 4 Mo (2 at 3.27 and 2 at 3.33 Å) and 2 Ta at 3.30 Å [TaS₆ trigonal prism]", "Nb": "6 S (2 at 2.47 and 4 at 2.48 Å), 4 Ta (2 at 3.28 and 2 at 3.32 Å) and 2 Nb at 3.30 Å [NbS₆ trigonal prism]", "Mo": "6 S at 2.43 Å, 4 Ta (2 at 3.27 and 2 at 3.33 Å) and 2 Mo at 3.30 Å [MoS₆ trigonal prism]", "S1": "1 Ta at 2.45 Å and 2 Nb at 2.48 Å", "S2": "2 Mo at 2.43 Å and 1 Ta at 2.47 Å", "S3": "2 Ta at 2.46 Å and 1 Nb at 2.47 Å", "S4": "1 Mo at 2.43 Å and 2 Ta at 2.45 Å"}, "lowest_mixture_of_other_formulas": [{"formula": "Ta4MoS10", "space_group": "Cm", "share_of_atoms": 0.625, "formation_energy_eV_per_atom": -1.167, "structure_is_from": "the Materials Project"}, {"formula": "NbS2", "space_group": "P6_3/mmc", "share_of_atoms": 0.25, "formation_energy_eV_per_atom": -1.225, "structure_is_from": "the Materials Project"}, {"formula": "MoS2", "space_group": "P6_3/mmc", "share_of_atoms": 0.125, "formation_energy_eV_per_atom": -0.991, "structure_is_from": "the Materials Project"}], "energy_above_that_mixture_meV_per_atom": 9}, "structure": {"cell": {"a": 3.296, "b": 12.331, "c": 5.713}, "sites": [["Ta", "1a", 0, 0, 0], ["Ta", "1b", 0, 0.5, 0.3325], ["Nb", "1c", 0.5, 0, 0.4964], ["Mo", "1d", 0.5, 0.5, 0.8268], ["S", "2g", 0, 0.128, 0.3282], ["S", "2g", 0, 0.3769, 0.9917], ["S", "2h", 0.5, 0.1266, 0.8318], ["S", "2h", 0.5, 0.3748, 0.4986]], "relaxed_in": "r²SCAN+rVV10", "before_relaxation": {"source": "a calculated one, made by putting other elements into a structure from the Materials Project or the Crystallography Open Database and relaxing it with the learned potential PET-OMat", "space_group": "Pmm2", "cell": {"a": 3.316, "b": 13.406, "c": 5.761}, "sites": [["Ta", "1a", 0, 0, 0], ["Ta", "1b", 0, 0.5, 0.3344], ["Nb", "1c", 0.5, 0, 0.5002], ["Mo", "1d", 0.5, 0.5, 0.8328], ["S", "2g", 0, 0.1174, 0.3301], ["S", "2g", 0, 0.3867, 0.9972], ["S", "2h", 0.5, 0.117, 0.8363], ["S", "2h", 0.5, 0.3847, 0.5044]]}}, "notes_on_the_results": {"notes": ["Through its 6 S, Ta1 shares edges with 2 Ta and 4 Nb. Through its 6 S, Ta2 shares edges with 2 Ta and 4 Mo. Through its 6 S, Nb shares edges with 4 Ta and 2 Nb. Through its 6 S, Mo shares edges with 4 Ta and 2 Mo.", "The strongest bonds, judged by their lengths, form layers, and the shortest contact between those is S–S at 3.59 Å."]}, "run_times": {"relaxation_and_ground_state": ["r²SCAN+rVV10 single point, 2 runs (12 atoms): 13 s (162 k-points, light settings) and 19 s (40 k-points, spin-polarised) on 4 vCPUs (AMD EPYC).", "r²SCAN+rVV10 single point, 18 runs (spin-polarised, light settings): from 10 s (12 atoms, 128 k-points) to 57 s (24 atoms, 96 k-points) on 16 vCPUs (AMD EPYC), summing to 8.2 min.", "r²SCAN+rVV10 relaxation, 4 runs (spin-polarised): from 37 s (12 atoms, 160 k-points, 8 steps) to 87 s (24 atoms, 198 k-points, 5 steps) on 16 vCPUs (AMD EPYC), summing to 4.0 min.", "r²SCAN+rVV10 single point, 4 runs (spin-polarised, light settings): from 49 s (12 atoms, 162 k-points) to 2.6 min (24 atoms, 72 k-points) on 16 vCPUs (AMD EPYC), summing to 6.9 min.", "r²SCAN+rVV10 single point with band energies (24 atoms, 198 k-points, bands at 129 k-points, spin-polarised): 1.7 min on 16 vCPUs (AMD EPYC).", "r²SCAN+rVV10 single point with density of states (24 atoms, 48 k-points, 384-point k-mesh for the density of states, spin-polarised): 55 s on 16 vCPUs (AMD EPYC).", "r²SCAN+rVV10+SOC single point with density of states (24 atoms, 48 k-points, 384-point k-mesh for the density of states): 96 s on 16 vCPUs (AMD EPYC).", "Together these used 6.3 vCPU-hours."]}}